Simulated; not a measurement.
{"formula": "Ca3AlSb3", "space_group": "Pnma", "property": "orbital make-up of the electronic states", "method": {"name": "r²SCAN+rVV10, with Löwdin's projections of the states", "program": "our DFT code", "known_error": "In our tests on 61 crystals, our DFT code and VASP agreed within 0.05 eV on a centre and 1 point on a share nine times in ten, but another choice of orbitals often changes a share by 10 to 60% of itself, and typically moves a centre by 0.1 eV, or by 0.3 for an early metal's d and 0.7 for a metal's p."}, "notes": ["Our DFT code projects the states on free atoms' orbitals, made orthogonal by Löwdin's method, and our own script averages over energy, so counts and shares are approximate.", "A shell's centre is the mean energy of the middle 80% of its filled states, over all its element's atoms, and its marks are the means around their 10% and 90% points. Its count includes its share of the bonds, so a formally empty shell has one too.", "Energies are from the valence-band top, and states are counted down to −17 eV. A shell may have gaps between its marks, so its centre is a mean and needn't be a level. Weight in a distant band can pull a mark far out, and the centre too.", "The shares of the highest filled and the lowest empty state are means over any states that are degenerate with them. Those within 0.3 eV can differ, since a flatter band nearby can outweigh that state.", "The rest of the states lies in shells that aren't named, such as most elements' outer s, or in no orbital, as between the atoms. Most metals' empty p shells aren't projected on, so their neighbours' counts and shares take in part of that weight.", "The empty d shell of Ca is projected on for the shares, and not for the counts.", "The d shell of Ca is wide enough to take in part of the neighbours' states, so its weight in the filled states can be too high.", "These states are calculated without spin–orbit coupling, which would split Sb 5p.", "The remaining notes are on the crystal's structure and ground state.", "Without spin–orbit coupling, a narrow gap in r²SCAN+rVV10 of a compound of Sb, Te, Hg or Tl can be too wide as well as too narrow.", "With spin–orbit coupling a gap in r²SCAN+rVV10 is usually too narrow, so it needn't be nearer the real one than the gap without."], "caution": "The crystal's structure or ground state is in some doubt; see the notes after the results.", "structure": {"cell": {"a": 12.851, "b": 4.486, "c": 14.225}, "sites": [["Ca", "4c", 0.0597, 0.25, 0.111], ["Ca", "4c", 0.2723, 0.25, 0.2797], ["Ca", "4c", 0.3492, 0.25, 0.9956], ["Al", "4c", 0.0667, 0.25, 0.7029], ["Sb", "4c", 0.0402, 0.25, 0.3509], ["Sb", "4c", 0.1128, 0.25, 0.8898], ["Sb", "4c", 0.2556, 0.25, 0.6194]], "relaxed_in": "r²SCAN+rVV10", "starting_structure": "a calculated one from the Materials Project"}, "values": {"filled_shells": {"Al 3p": {"electrons_per_atom": 2.1, "centre_eV": null, "lower_mark_eV": null, "upper_mark_eV": -1.8}, "Sb 5s": {"electrons_per_atom": 1.7, "centre_eV": -8.99, "lower_mark_eV": -10.0, "upper_mark_eV": -5.9}, "Sb 5p": {"electrons_per_atom": 4.5, "centre_eV": -1.99, "lower_mark_eV": -4.0, "upper_mark_eV": -0.8}}, "shares_within_0.3_eV_of_the_valence_band_top_percent": {"Sb 5p": 83, "Ca 3d": 12, "Al 3p": 1, "the rest": 3}, "shares_within_0.3_eV_of_the_conduction_band_bottom_percent": {"Ca 3d": 39, "Al 3p": 21, "Sb 5p": 8, "Sb 5s": 6, "the rest": 27}, "shares_of_the_highest_filled_state_percent": {"Sb 5p": 87, "Ca 3d": 9, "Al 3p": 1, "the rest": 3}, "shares_of_the_lowest_empty_state_percent": {"Ca 3d": 42, "Al 3p": 22, "Sb 5p": 6, "Sb 5s": 5, "the rest": 25}}, "ground_state": {"method": "r²SCAN+rVV10", "program": "our DFT code", "energy_above_hull_meV_per_atom": 0, "magnetic_order": "none"}, "notes_on_the_results": {"notes": ["Part of Al 3p lies far down, among the s bands, which pull its lower mark down to −9.3 eV, and can pull its centre too, which comes out at −4.41 eV, so neither is given as a value.", "The remaining notes are on the crystal's structure and ground state.", "The ground state's band edges weren't searched for again with spin–orbit coupling, so its gap with that may be too wide."]}, "run_times": {"this_property": ["Our DFT code, r²SCAN+rVV10 single point with density of states, 2 runs (28 atoms, 63 k-points, 260-point k-mesh for the density of states): 86 to 96 s each on 16 vCPUs (AMD EPYC).", "Of these, the runs added for the analysis of the shells (methods run: r²SCAN+rVV10) used 23 vCPU-minutes.", "Of these, the runs added for the analysis of the band edges (methods run: r²SCAN+rVV10) used 26 vCPU-minutes.", "A calculation may also rest on runs that weren't added for it."]}}